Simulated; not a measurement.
{"formula": "Y3NTe3", "space_group": "P2_1/c", "property": "Seebeck coefficient against doping and temperature", "of": {"carriers": "holes"}, "method": {"name": "Boltzmann equation at a constant relaxation time, on HSE06's bands with spin–orbit coupling, as our own script fitted them to its levels and r²SCAN's", "program": "The DFT code and BoltzTraP2 26.3.1", "known_error": "In our only tests with gaps over 1 eV in r²SCAN, on three oxides and TiCoSb, whose gaps reach 2.2 eV, it fell short of all 14 measured coefficients, typically by a third. Our checks add no k-points between the lines that a note describes, so a value can occasionally be off by several times what they show, above all where many bands cross near an edge, as in a supercell."}, "notes": ["Each mass is that of one parabolic band with as many holes and the same conductivity or Seebeck coefficient.", "The values without an axis are for grains of all orientations side by side. In so low a symmetry the axes are the conductivity's principal ones, which are found anew at each doping and temperature.", "While one sign of carrier conducts, the coefficient depends on how the relaxation time changes with energy, and not on its length. The second set of values has scattering in proportion to the density of states, which in doped crystals missed measurements by more, nearly always falling short, and sometimes had the wrong sign.", "The highest power factor is sought among the dopings of 10¹⁷ to 10²¹ per cm³ that give the coefficient the carriers' own sign, and leave the Fermi level within 0.5 eV of the gap.", "Doping only moves the Fermi level in the static crystal's bands, which is crude at 10²¹ per cm³. Phonon drag and polarons are left out, and whether the crystal can be so doped or so heated isn't calculated.", "The remaining notes are on the crystal's structure and ground state.", "The gap in r²SCAN+rVV10 is typically 20 to 30% too narrow, by our tests.", "With spin–orbit coupling a gap in r²SCAN+rVV10 is usually too narrow, so it needn't be nearer the real one than the gap without."], "caution": "The crystal's structure or ground state is in some doubt; see the notes after the results.", "values": {"net_doping_per_cm3": [1e+18, 1e+19, 1e+20, 1e+21], "seebeck_coefficient_microvolt_per_K": {"300 K": [376, 190, 63, 28], "600 K": [477, 284, 122, 47], "900 K": [544, 349, 173, 62]}, "seebeck_coefficient_with_scattering_by_density_of_states_microvolt_per_K": {"300 K": [320, 136, 21, -16], "600 K": [409, 215, 54, -23], "900 K": [466, 270, 91, -22]}, "seebeck_coefficient_by_axis_microvolt_per_K": {"best conducting": {"300 K": [377, 190, 60, 20], "600 K": [474, 280, 114, 36], "900 K": [535, 339, 161, 52]}, "second": {"300 K": [375, 190, 66, 26], "600 K": [481, 288, 130, 43], "900 K": [554, 359, 185, 58]}, "third": {"300 K": [376, 190, 67, 43], "600 K": [482, 289, 130, 67], "900 K": [556, 361, 188, 83]}}, "conductivity_over_relaxation_time_1e18_per_ohm_m_s": {"300 K": [0.07, 0.67, 5.1, 24], "600 K": [0.058, 0.56, 4.6, 23], "900 K": [0.047, 0.46, 4.0, 21]}, "conductivity_over_relaxation_time_by_axis_1e18_per_ohm_m_s": {"best conducting": {"300 K": [0.12, 1.1, 8.5, 30], "600 K": [0.095, 0.93, 7.5, 29], "900 K": [0.075, 0.74, 6.2, 27]}, "second": {"300 K": [0.052, 0.49, 3.8, 23], "600 K": [0.043, 0.42, 3.5, 21], "900 K": [0.036, 0.35, 3.1, 18]}, "third": {"300 K": [0.041, 0.39, 3.1, 19], "600 K": [0.034, 0.34, 2.8, 18], "900 K": [0.029, 0.28, 2.5, 16]}}, "undoped_seebeck_coefficient_microvolt_per_K": {"900 K": 420}, "undoped_seebeck_coefficient_with_scattering_by_density_of_states_microvolt_per_K": {"900 K": 836}, "undoped_seebeck_coefficient_by_axis_microvolt_per_K": {"best conducting": {"900 K": 528}, "second": {"900 K": 295}, "third": {"900 K": 349}}, "undoped_conductivity_over_relaxation_time_1e18_per_ohm_m_s": {"900 K": 0.00026}, "undoped_conductivity_over_relaxation_time_by_axis_1e18_per_ohm_m_s": {"best conducting": {"900 K": 0.00038}, "second": {"900 K": 0.00023}, "third": {"900 K": 0.00017}}, "undoped_carriers_of_each_sign_per_cm3": {"900 K": 4100000000000000.0}, "fermi_level_below_the_valence_band_top_eV": {"300 K": [-0.05, 0.02, 0.16, 0.46], "600 K": [-0.16, -0.03, 0.13, 0.44], "900 K": [-0.3, -0.12, 0.09, 0.41]}, "conductivity_mass_in_electron_masses": {"300 K": [0.4, 0.42, 0.55, 1.2], "600 K": [0.49, 0.5, 0.61, 1.2], "900 K": [0.6, 0.61, 0.71, 1.4]}, "seebeck_mass_in_electron_masses": {"300 K": [0.4, 0.41, 0.46, 0.93], "600 K": [0.44, 0.45, 0.49, 0.78], "900 K": [0.5, 0.5, 0.54, 0.71]}, "highest_power_factor_over_relaxation_time_1e10_W_per_m_K2_s": {"300 K": 2.6, "600 K": 6.9, "900 K": 12}, "doping_at_that_power_factor_per_cm3": {"300 K": 2e+19, "600 K": 7e+19, "900 K": 2e+20}, "seebeck_coefficient_at_that_power_factor_microvolt_per_K": {"300 K": 138, "600 K": 139, "900 K": 137}, "gap_of_these_bands_eV": 1.6}, "structure": {"cell": {"a": 8.086, "b": 11.914, "c": 8.629, "beta": 108.86}, "sites": [["Y", "4e", 0.1028, 0.0236, 0.3622], ["Y", "4e", 0.2668, 0.7095, 0.1547], ["Y", "4e", 0.3391, 0.0882, 0.7952], ["N", "4e", 0.1734, 0.5349, 0.1238], ["Te", "4e", 0.0083, 0.234, 0.6871], ["Te", "4e", 0.2757, 0.5202, 0.5862], ["Te", "4e", 0.4536, 0.1916, 0.517]], "relaxed_in": "r²SCAN+rVV10", "starting_structure": "a calculated one from the Materials Project"}, "ground_state": {"method": "r²SCAN+rVV10", "program": "dft", "energy_above_hull_meV_per_atom": 0, "magnetic_order": "none"}, "notes_on_the_results": {"notes": ["The bands are r²SCAN's, corrected by a fit to HSE06's own levels at 34 k-points. Near the edges the fit misses a point that is left out of it by about 2 meV, on average.", "The bands have a gap of 1.60 eV, against a gap of 1.30 eV in r²SCAN with spin–orbit coupling.", "Within 0.3 eV of their top, the valence bands have maxima at Γ (one valley).", "The sums count the calculated bands' states within 1.2 eV of the band edges, with BoltzTraP2's limit on the Fermi function's argument (fd._FD_XMAX) set to 60. For the second set, our script finds the mean squared velocity at each energy in bins of 0.005 meV, on up to eight randomly shifted k-meshes.", "BoltzTraP2 interpolated the bands from 666 k-points that symmetry leaves distinct, and misses further points near the edges by about 1 meV. The crystal's lattice planes lie up to 11.9 Å apart, so each k-point near a band edge was put on a line of 16 across the zone, at right angles to those planes. As a check, the sums were repeated with lines of half as many, and with a Fourier series that is smoother from one line to the next, each time with other random shifts. That changes the given tables of Seebeck coefficients and conductivities by 2% or less, with a coefficient's size taken as at least 86 μV/K and at most 500.", "The undoped values hang on the gap, and the coefficient above all on the assumption that electrons and holes have the same relaxation time. At 900 K they hold only for a perfect crystal, since a real one's defects can outnumber so few carriers. At 300 and 600 K so few carriers cross the gap that they aren't given.", "The remaining notes are on the crystal's structure and ground state.", "The ground state's band edges weren't searched for again with spin–orbit coupling, so its gap with that may be too wide."]}, "run_times": {"this_property": ["r²SCAN single point (28 atoms, 12 k-points): 27 s on 4 vCPUs (AMD EPYC).", "r²SCAN single point (28 atoms, 48 k-points): 18 s on 16 vCPUs (AMD EPYC).", "r²SCAN single point with band energies, 2 runs (28 atoms, 12 k-points): 15 s (bands at 25 k-points) and 36 s (bands at 62 k-points) on 16 vCPUs (AMD EPYC).", "r²SCAN+SOC single point with band energies, 8 runs (28 atoms, 12 k-points): from 64 s (bands at 20 k-points) to 2.1 min (bands at 39 k-points) on 16 vCPUs, summing to 11 min.", "Gaussian-process model of a hybrid's correction to the bands, 3 runs: 2 to 3 s each on 4 vCPUs (Intel Xeon), summing to 8 s.", "HSE06+SOC single point with band energies, 5 runs (28 atoms, 6 k-points, bands at 6 k-points, light settings): 4.1 to 13 min each on 16 vCPUs, summing to 36 min.", "r²SCAN+SOC single point with band energies, 12 runs (28 atoms, 12 k-points): from 99 s to 15 min (both of those: bands at 42 k-points) on 16 vCPUs (Intel Xeon), summing to 71 min.", "BoltzTraP2, band interpolation and Boltzmann transport, 3 runs (28 atoms, 17 bands): from 8 s (355 irreducible k-points) to 14 s (666 irreducible k-points) on 4 vCPUs (AMD EPYC), summing to 31 s.", "BoltzTraP2, band interpolation and search for valleys (28 atoms, 17 bands, 161 irreducible k-points): 2 s on 4 vCPUs (AMD EPYC).", "Together these used 32 vCPU-hours."]}}